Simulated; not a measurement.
{"formula": "MnIn2SnCl6", "space_group": "R-3", "property": "Mössbauer parameters", "of": {"nucleus": "119Sn"}, "method": {"name": "r²SCAN+rVV10", "program": "dft", "known_error": "In our tests its isomer shifts missed 27 measured ones by 0.12 mm/s on average, and its splittings were typically a quarter off, and too large for tin(II)."}, "notes": ["The parameters are for atoms at rest. Velocities are for the γ ray of 23.87 keV. They are calculated without the U, on the structure and in the magnetic order that r²SCAN+U+rVV10 gave. The splitting has the sign of eQVzz, for the excited level's tabulated quadrupole moment Q of −132 mb (Stone, IAEA, INDC(NDS)-0833, 2021).", "The hyperfine field rests on the calculated magnetic order, leaves out its orbital and dipolar parts, and isn't given as a value. At Sb in Pd₂MnSb it was 15% too large (Phys. Rev. C 13, OSTI 7362589).", "The isomer shift is against CaSnO₃ or SnO₂, from the density at the nucleus by a straight line that is fitted to the measured shifts of 27 sites. How well it ranks similar crystals hasn't been tested.", "Spin–orbit coupling is left out, which can move the gradients at and beside In and Sn. In our tests it moved some heavy elements' by next to nothing, and Bi's in Bi₂Se₃ by over half.", "The gradients are those of the magnetic state, whose order, uneven filling of the orbitals or slight distortion can give a site a gradient or an asymmetry that the structure's symmetry forbids.", "The remaining notes are on the crystal's structure and ground state.", "In our tests on five chlorides and bromides, the gap in r²SCAN with a U was up to 1.5 eV too narrow.", "r²SCAN+U+rVV10 can choose the wrong magnetic order, or give one to a crystal that really has none."], "values": {"sites": {"Sn": {"isomer_shift_mm_per_s": 4.34, "quadrupole_splitting_mm_per_s": -0.3, "Vzz_1e21_V_per_m2": 3.65, "asymmetry": 0.05, "Vzz_axis": "along c", "contact_hyperfine_field_T": null}}}, "structure": {"cell": {"a": 7.529, "c": 17.043}, "sites": [["Mn", "3a", 0, 0, 0], ["In", "6c", 0, 0, 0.2334], ["Sn", "3b", 0, 0, 0.5], ["Cl", "18f", 0.0319, 0.4383, 0.7526]], "relaxed_in": "r²SCAN+U+rVV10 (U = 1.7 eV on Mn)", "starting_structure": "a calculated one from the Alexandria database"}, "ground_state": {"method": "r²SCAN+U+rVV10", "program": "dft", "energy_above_hull_meV_per_atom": 65, "magnetic_order": "antiferromagnetic"}, "notes_on_the_results": {"notes": ["At Sn the calculation gives a contact hyperfine field of zero.", "By Löwdin's projections, Sn's valence shell holds 1.94 s and 1.29 p electrons, of which the p orbital along the axis of Vzz holds 0.40 electrons, and the two across it 0.45 each on average. These counts move charge from anions to cations, so they compare only between sites with like neighbours, and to about 0.03 electron. In our tests an imbalance of under 0.2 electron followed the gradient poorly. In a few test crystals an s electron was worth about +3.6 mm/s of shift, and a p electron −0.4."]}, "run_times": {"this_property": ["r²SCAN+rVV10 single point, 2 runs (20 atoms, spin-polarised): 11 s (18 k-points) and 31 s (90 k-points) on 16 vCPUs (Intel Xeon).", "r²SCAN+rVV10 single point with electric field gradients (20 atoms, 90 k-points, spin-polarised): 57 s on 16 vCPUs (Intel Xeon).", "r²SCAN+rVV10 single point (20 atoms, 90 k-points, spin-polarised): 61 s on 16 vCPUs (Intel Xeon).", "Together these used 43 vCPU-minutes."]}}